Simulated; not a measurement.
{"title": "On NiF₂(110), one Ni atom takes 1 HCOO in exchange for the surface's halide", "sort": "ligand exchange", "process": "A model of a step in thermal atomic layer etching. Materials and reagents are varied systematically, so this pair needn't be a known or workable etch.", "surface": "NiF₂(110). The reacting atom is one of the top Ni atoms, chosen for its low coordination. It starts with 5 F as neighbours, of which no F is terminal.", "notation": "Each energy is that of its equation's right side less the left, so it's negative where energy is released. What isn't in square brackets is a gas.", "series": [{"series": "On fluorides and fluorinated surfaces, a metal atom takes 1 HCOO in exchange for the surface's halide", "what_changes": "the surface", "here": "NiF₂(110)"}, {"series": "On the (110) face of a rutile difluoride, a metal atom takes 1 HCOO in exchange for the surface's halide", "what_changes": "the compound", "here": "NiF₂"}, {"series": "On NiF₂(110), one Ni atom takes 1 of an anionic ligand in exchange for the surface's halide", "what_changes": "the ligand", "here": "HCOO"}, {"series": "On NiF₂(110), one Ni atom takes one HCOO after another", "what_changes": "their number", "here": 1}], "method": {"slab": "The slab was cut from the crystal, at r²SCAN+rVV10's lattice, as a stoichiometric and nonpolar one whose ending the learned potential PET-MAD chose. Both its sides were relaxed in r²SCAN+rVV10 before its lowest atoms were held. Its ions start in high spin, in an antiferromagnetic order. The searches for lower electronic states keep that order, and no Hubbard U is used. For this record DFT relaxed all but the 30 held atoms of the slab's 108 (Ni₃₆F₇₂), in a periodic cell of 11.26 by 11.26 Å at 109° (1.20 nm²) that is 30 Å high.", "dft": "Plane-wave PAW DFT in our DFT code, with a cutoff of 570 eV (around which the plane waves fade out), the Γ point alone, Gaussian smearing of 0.02 eV and a dipole correction. Each gas is one molecule in a box, at the same cutoff. Structures were converged on r²SCAN+rVV10's own forces, to 0.03 eV/Å unless a doubt says otherwise, by our optimiser, in which a learned potential only chooses the next point. Each energy is then a single point with a search for lower electronic states, magnetic ones included. The values in HSE06-D3(BJ), rev-vdW-DF2, RPBE and ωB97M-V are such single points on r²SCAN+rVV10's structures, and not those methods' own minima or saddles. RPBE has no dispersion term, so can put a state that dispersion binds, as it does a large adsorbed molecule, far too high.", "search": "Each changed surface was searched with the potential PET-MAD-S 1.6, learned from r²SCAN without spin, with D3(BJ) added, in 144 to 528 relaxations from random starts, short hot dynamics, ligands placed anew and hops of anions. That potential was shown Mg in place of Ni, and Zn for the reacting atom. The lowest forms were then annealed and ranked again by a second learned potential, for further starts. Only forms in which every ligand is whole and bonded to the reacting atom, and no other metal atom has moved by over 1.6 Å, were counted. Those counts include a deeper search, from new starts and with more moves of anions, for the surface without its Ni atom and 2 F. The vacancy was also searched without the limit on moves. More starts were then made from these states' forms and their relatives' (with other ligands, or more or fewer, on this slab or a like one), and most were first relaxed and ranked with a second learned potential. Such a start led DFT to the given form of [the surface without its Ni atom and 2 F]. This record's counts and times leave out that ranking, and the starts that weren't kept. Molecules' shapes and spins were searched with the learned potential OrbMol-v2. DFT relaxed the lowest one or few of each, and its own lowest is given. A lower form may exist.", "crystal": "The bulk crystal is NiF₂ in the space group P4_2/mnm, relaxed in r²SCAN+rVV10, with a 5×5×7 mesh of k-points. It starts as an antiferromagnet, and its largest moment in μB ends at 1.8 in HSE06-D3(BJ), 1.6 in RPBE, 1.6 in rev-vdW-DF2, 1.7 in r²SCAN+rVV10 and 1.8 in ωB97M-V."}, "known_errors": ["This sort missed our check against the temperatures at which chlorosilanes and TiCl₄ begin to etch fluoride powders, which tests only an order. Over 17 cases, the energy of an atom's whole removal from one flat face in r²SCAN+rVV10 put 28 of 38 like pairs (74%) in the measured order, where the mark was 75% and chance gives 50%. Those cases rest on seven slabs, and no other ligand or sort of surface was tested.", "A search with twice the effort and another seed led DFT to a form of one of the changed surfaces over 0.1 eV lower in 11 of 46 repeated cases (by up to 1.33 eV). Those repeats were made without any deeper search. On halides, slabs with 1.5 to 2.1 times the atoms changed 12 cases' energies by 0.076 eV on average (2.1% of their mean size), and by at most 0.22. VASP, on the same structures and where it found the same total moments, changed 26 cases' energies by 0.035 eV on average (1.3% of their mean size), and by at most 0.18. A finer k-mesh changed 24 cases' energies by 0.007 eV on average (0.2% of their mean size), and by at most 0.08.", "With two or more ligands on the atom, one search alone can miss a far lower form. ", "Molecules and crystals passed our check of the changes between like cases, against measured or tabulated enthalpies, which include the vibrations that these energies lack. r²SCAN+rVV10's mean errors, with their shares of the enthalpies' mean size, were 0.17 eV (5%) for 19 sublimations of halides, 0.10 eV (9%) for 13 gaseous dimers and adducts, 0.31 eV (33%) for 9 gas reactions that each exchange two to four F for Cl (half of it from InF₃ alone) and 0.33 eV (35%) for 4 reactions that form gaseous acetylacetonates. In the first two groups its values mostly lie above the enthalpies. On r²SCAN+rVV10's structures the four shares were 4, 8, 50 and 52% in HSE06-D3(BJ); 11, 10, 39 and 46% in rev-vdW-DF2; 43, 42, 41 and 53% in RPBE; 4, 5, 35 and 24% in ωB97M-V.", "Energies are electronic ones, extrapolated to no smearing, with no zero-point, thermal or entropy terms and no spin–orbit coupling. They hold for this slab and coverage, and the slab's size wasn't varied for this case.", "These are differences between minima. No barrier was calculated, nor any decomposition of the ligands, and each gas is the one written molecule, though some would condense or form larger ones."], "values": [{"quantity": "energy to take up the last ligand from its acid", "definition": "[the starting surface] + HCOOH → [the surface with 1 HCOO on its Ni atom and 1 F fewer] + HF", "eV": {"r²SCAN+rVV10": -0.79, "HSE06-D3(BJ)": -0.67, "rev-vdW-DF2": -0.7, "RPBE": -0.21, "ωB97M-V": -0.81}, "agreement": "The 4 methods with dispersion agree on the sign, and span 0.14 eV, or 18% of r²SCAN+rVV10's value. RPBE, without dispersion, has the same sign as r²SCAN+rVV10."}, {"quantity": "energy for the atom to leave with its ligands", "definition": "[the surface with 1 HCOO on its Ni atom and 1 F fewer] → [the surface without its Ni atom and 2 F] + NiF(HCOO)", "eV": {"r²SCAN+rVV10": 5.99, "HSE06-D3(BJ)": 5.43, "rev-vdW-DF2": 4.58, "RPBE": 2.81, "ωB97M-V": 5.97}, "agreement": "The 4 methods with dispersion agree on the sign, and span 1.41 eV, or 24% of r²SCAN+rVV10's value. RPBE, without dispersion, has the same sign as r²SCAN+rVV10."}, {"quantity": "energy for the atom to leave as its plain halide", "definition": "[the starting surface] → [the surface without its Ni atom and 2 F] + NiF₂", "eV": {"r²SCAN+rVV10": 5.49, "HSE06-D3(BJ)": 5.05, "rev-vdW-DF2": 3.97, "RPBE": 2.62, "ωB97M-V": 5.47}, "agreement": "The 4 methods with dispersion agree on the sign, and span 1.52 eV, or 28% of r²SCAN+rVV10's value. RPBE, without dispersion, has the same sign as r²SCAN+rVV10."}, {"quantity": "energy of the whole removal from this site", "definition": "[the starting surface] + HCOOH → [the surface without its Ni atom and 2 F] + NiF(HCOO) + HF", "eV": {"r²SCAN+rVV10": 5.2, "HSE06-D3(BJ)": 4.76, "rev-vdW-DF2": 3.88, "RPBE": 2.6, "ωB97M-V": 5.16}, "agreement": "The 4 methods with dispersion agree on the sign, and span 1.32 eV, or 25% of r²SCAN+rVV10's value. RPBE, without dispersion, has the same sign as r²SCAN+rVV10."}, {"quantity": "energy of the vacancy's healing", "definition": "[the surface without its Ni atom and 2 F] → [the surface without its Ni atom and 2 F, with its other metal atoms free to change sites]", "eV": {"HSE06-D3(BJ)": -0.96, "rev-vdW-DF2": -0.67, "RPBE": -0.61, "ωB97M-V": -1.03}}, {"quantity": "energy of the whole removal from the bulk crystal", "definition": "[one Ni atom's share of the bulk crystal] + HCOOH → NiF(HCOO) + HF", "eV": {"r²SCAN+rVV10": 3.24, "HSE06-D3(BJ)": 2.94, "rev-vdW-DF2": 2.36, "RPBE": 1.51, "ωB97M-V": 3.17}, "agreement": "The 4 methods with dispersion agree on the sign, and span 0.88 eV, or 27% of r²SCAN+rVV10's value. RPBE, without dispersion, has the same sign as r²SCAN+rVV10."}], "notes": ["The energies of leaving and removal are to the vacancy at the atom's own site. Adding the energy of healing gives them once its neighbours have moved.", "HSE06-D3(BJ)'s values are less sure, since the program warned of the surface without its Ni atom and 2 F (dispersion reference change)."], "states": {"about": "All of these are r²SCAN+rVV10's, unless a key names another method. An atom's number is its place in the cell, and a bonded neighbour is any atom within about 1.3 times the sum of the covalent radii. Atoms' moments are Hirshfeld's. A slab's gap and edges are those of the whole thin slab at its k-points, surface states and underside included, so they aren't the material's own. Where a molecule has no bound empty level, its LUMO is a state of its box. The dipole is the whole cell's, and is positive where its positive end is on top. Numbers differ from state to state. Positions are those of the reacting atom, its ligands and their bonded neighbours, or of the atoms around a vacancy, with the vacuum along +z.", "each": [{"state": "the starting surface", "formula": "Ni₃₆F₇₂", "bonded_neighbours_Å": {"Ni36": "F79 1.94, F92 1.97, F89 1.97, F96 1.97, F82 1.97"}, "bonds_that_tie_it_to_the_surface_Å": {"Ni36": [1.94, 1.97, 1.97, 1.97, 1.97]}, "bader_charges_e": {"Ni36": 1.47}, "moments_muB": {"cell": 0.0, "Ni36": 1.75, "sizes on the other Ni": "1.72 to 1.75"}, "gap_eV": {"r²SCAN+rVV10": 1.68, "HSE06-D3(BJ)": 4.32}, "band_edges_from_the_vacuum_eV": {"r²SCAN+rVV10": {"highest_filled": -7.09, "lowest_empty": -5.41}, "HSE06-D3(BJ)": {"highest_filled": -8.61, "lowest_empty": -4.3}}, "dipole_e_Å": 0.01, "positions_Å": "Ni36 -0.57 4.46 13.76; F79 -0.59 4.43 11.82; F82 -2.53 4.34 13.92; F89 1.39 4.58 13.86; F92 -1.09 6.36 13.86; F96 -0.04 2.57 13.92"}, {"state": "the surface with 1 HCOO on its Ni atom and 1 F fewer", "formula": "Ni₃₆CHO₂F₇₁", "other_starts_relaxed_by_dft_lie_higher_by_eV": [0.55], "bonded_neighbours_Å": {"Ni36": "O110 1.99, F79 2.01, F92 2.02, F89 2.02, F82 2.03, F96 2.03"}, "bonds_that_tie_it_to_the_surface_Å": {"Ni36": [2.01, 2.02, 2.02, 2.03, 2.03]}, "ligands'_bonds_to_metal_atoms_Å": ["HCOO: O108–Ni25 2.06, O108–Ni27 2.06, O110–Ni36 1.99"], "rise_from_its_starting_place_Å": 0.07, "bader_charges_e": {"Ni36": 1.46, "O108": -1.26, "O110": -1.21, "sum over the ligands": -0.67}, "moments_muB": {"cell": 0.0, "Ni36": 1.73, "sizes on the other Ni": "1.72 to 1.75"}, "gap_eV": {"r²SCAN+rVV10": 1.63, "HSE06-D3(BJ)": 4.31}, "band_edges_from_the_vacuum_eV": {"r²SCAN+rVV10": {"highest_filled": -6.65, "lowest_empty": -5.02}, "HSE06-D3(BJ)": {"highest_filled": -8.18, "lowest_empty": -3.88}}, "dipole_e_Å": 0.31, "positions_Å": "Ni25 2.63 6.27 13.81; Ni27 0.10 8.08 13.82; Ni36 -0.46 4.61 13.84; F79 -0.63 4.38 11.85; F82 -2.47 4.44 14.00; F89 1.54 4.63 13.54; F92 -1.09 6.51 13.54; F96 0.03 2.65 14.00; O108 1.21 6.95 15.14; C109 0.64 6.15 15.97; O110 -0.06 5.17 15.70; H111 0.80 6.38 17.04"}, {"state": "HCOOH", "formula": "CH₂O₂", "bonded_neighbours_Å": {"H1": "O2 0.97"}, "bader_charges_e": {"H1": 0.59, "O4": -1.21}}, {"state": "HF", "formula": "HF", "bonded_neighbours_Å": {"H1": "F2 0.92"}, "bader_charges_e": {"H1": 0.72, "F2": -0.72}}, {"state": "the surface without its Ni atom and 2 F", "formula": "Ni₃₅F₇₀", "other_starts_relaxed_by_dft_lie_higher_by_eV": [0.14, 0.14, 0.57], "bonded_neighbours_Å": {"F78": "Ni16 1.91, Ni18 1.91", "F91": "Ni27 1.89, Ni30 1.90", "F88": "Ni25 1.89, Ni35 1.90", "F81": "Ni21 1.89, Ni30 1.90", "F95": "Ni19 1.89, Ni35 1.90", "Ni27": "F91 1.89, F98 1.91, F92 1.96, F89 2.01, F90 2.06", "Ni25": "F88 1.89, F97 1.91, F86 1.96, F89 2.01, F87 2.06", "Ni21": "F81 1.89, F96 1.91, F83 1.96, F80 2.01, F82 2.06"}, "moments_muB": {"cell": -2.0, "sizes on the other Ni": "1.72 to 1.76"}, "gap_eV": {"r²SCAN+rVV10": 1.38, "HSE06-D3(BJ)": 4.0}, "dipole_e_Å": 0.45, "positions_Å": "Ni21 -3.81 2.78 13.78; Ni25 2.66 6.13 13.78; Ni27 -0.04 8.06 13.78; F78 -0.59 4.43 11.79; F81 -2.70 4.29 13.97; F88 1.55 4.61 13.94; F91 -1.11 6.51 13.94; F95 -0.04 2.39 13.97"}, {"state": "NiF(HCOO)", "formula": "NiCHO₂F", "other_starts_relaxed_by_dft_lie_higher_by_eV": [0.25], "bonded_neighbours_Å": {"Ni1": "F2 1.73, O3 1.91, O5 2.03, C4 2.29"}, "bader_charges_e": {"Ni1": 1.25, "F2": -0.66, "O3": -1.19, "O5": -1.18}, "moments_muB": {"molecule": 2.0, "Ni1": 1.66, "F2": 0.15, "O5": 0.11}, "homo_lumo_gap_eV": {"r²SCAN+rVV10": 2.15, "HSE06-D3(BJ)": 4.58}, "positions_Å": "Ni1 8.59 9.10 8.05; F2 9.31 10.52 8.72; O3 8.01 7.61 7.01; C4 7.14 7.34 7.91; O5 7.08 8.07 8.92; H6 6.48 6.48 7.78"}, {"state": "NiF₂", "formula": "NiF₂", "bonded_neighbours_Å": {"Ni1": "F3 1.70, F2 1.70"}, "bader_charges_e": {"Ni1": 1.26, "F3": -0.63}, "moments_muB": {"molecule": 2.0, "Ni1": 1.64, "F2": 0.18, "F3": 0.18}}, {"state": "the surface without its Ni atom and 2 F, with its other metal atoms free to change sites", "formula": "Ni₃₅F₇₀", "other_starts_relaxed_by_dft_lie_higher_by_eV": [0.0], "bonded_neighbours_Å": {"Ni27": "F91 1.92, F78 1.94, F81 1.98, F99 1.99, F97 2.00", "F78": "Ni27 1.94, Ni16 2.00, Ni18 2.00", "F91": "Ni27 1.92, Ni30 1.92", "F81": "Ni30 1.97, Ni27 1.98, Ni21 2.00", "Ni35": "F74 1.94, F85 1.96, F99 1.96, F93 1.99, F97 1.99", "Ni19": "F95 1.92, F98 1.96, F80 2.02, F94 2.04, F64 2.05, F99 2.05", "Ni25": "F89 1.89, F88 1.92, F86 1.97, F87 2.02, F97 2.03", "F88": "Ni25 1.92, Ni23 1.96"}, "moments_muB": {"cell": -2.0, "sizes on the other Ni": "1.72 to 1.77"}, "gap_eV": {"r²SCAN+rVV10": 1.51, "HSE06-D3(BJ)": 4.19}, "dipole_e_Å": 0.5}]}, "run_times": ["r²SCAN+rVV10 relaxation in our DFT code, with the learned potential PET-MAD choosing the steps, 9 runs (105 to 111 atoms): 235 to 772 s each on 16 vCPUs (AMD EPYC, AMD EPYC 9755, Intel Xeon).", "r²SCAN+rVV10 single point in our DFT code, with a search for lower electronic states, 9 runs (105 to 111 atoms): 169 to 336 s each on 16 vCPUs (AMD EPYC, AMD EPYC 9755, Intel Xeon, Intel Xeon 6975P-C).", "search for low forms with the learned potential PET-MAD and D3(BJ), 6 runs (105 to 111 atoms): 1,444 to 3,221 s each on 16 vCPUs (AMD EPYC, Intel Xeon).", "rev-vdW-DF2 single point in our DFT code, with a search for lower electronic states, 4 runs (105 to 111 atoms): 124 to 198 s each on 16 vCPUs (AMD EPYC, AMD EPYC 9755, Intel Xeon).", "RPBE single point in our DFT code, with a search for lower electronic states, 4 runs (105 to 111 atoms): 66 to 189 s each on 16 vCPUs (AMD EPYC 9755, AMD EPYC 9R45, Intel Xeon).", "HSE06-D3(BJ) single point in our DFT code, with a search for lower electronic states, 2 runs (105 to 108 atoms): 355 to 1,352 s each on 16 vCPUs (AMD EPYC, Intel Xeon).", "ωB97M-V single point in our DFT code, with a search for lower electronic states, 2 runs (105 to 108 atoms): 1,122 to 6,798 s each on 16 vCPUs (AMD EPYC, Intel Xeon).", "anneals by molecular dynamics, and relaxations with a learned potential, and not DFT, 3 runs (105 to 111 atoms): 82 to 120 s each on one shared H100.", "HSE06-D3(BJ) single point in our DFT code, with a search for lower electronic states, 2 runs (105 to 111 atoms): 23 to 24 s each on one H100.", "ωB97M-V single point in our DFT code, with a search for lower electronic states, 2 runs (105 to 111 atoms): 45 to 47 s each on one H100.", "search for a molecule's low forms with the learned potential OrbMol-v2, 4 runs (2 to 6 atoms): 11 to 21 s each on 8 vCPUs (AMD EPYC).", "r²SCAN+rVV10 relaxation of a molecule in our DFT code, with the learned potential OrbMol-v2 choosing the steps, 5 runs (2 to 6 atoms): 12 to 381 s each on 16 vCPUs (AMD EPYC, Intel Xeon).", "r²SCAN+rVV10 single point of a molecule in our DFT code, with a search for lower electronic states, 4 runs (2 to 6 atoms): 32 to 387 s each on 8 vCPUs (AMD EPYC, AMD EPYC 9755).", "rev-vdW-DF2 single point of a molecule in our DFT code, with a search for lower electronic states, 3 runs (2 to 5 atoms): 18 to 30 s each on 8 vCPUs (AMD EPYC).", "RPBE single point of a molecule in our DFT code, with a search for lower electronic states, 3 runs (2 to 5 atoms): 9 to 20 s each on 8 vCPUs (AMD EPYC).", "HSE06-D3(BJ) single point of a molecule in our DFT code, with a search for lower electronic states, 2 runs (2 to 5 atoms): 19 to 28 s each on 8 vCPUs (AMD EPYC).", "ωB97M-V single point of a molecule in our DFT code, with a search for lower electronic states, 2 runs (2 to 5 atoms): 66 to 72 s each on 8 vCPUs (AMD EPYC).", "r²SCAN+rVV10 single point of a molecule in our DFT code, with a search for lower electronic states (6 atoms): 231 s on 16 vCPUs (Intel Xeon).", "rev-vdW-DF2 single point of a molecule in our DFT code, with a search for lower electronic states (6 atoms): 65 s on 16 vCPUs (Intel Xeon 6975P-C).", "RPBE single point of a molecule in our DFT code, with a search for lower electronic states (6 atoms): 34 s on 16 vCPUs (Intel Xeon).", "HSE06-D3(BJ) single point of a molecule in our DFT code, with a search for lower electronic states (6 atoms): 15 s on one H100.", "ωB97M-V single point of a molecule in our DFT code, with a search for lower electronic states (6 atoms): 29 s on one H100.", "HSE06-D3(BJ) single point of a molecule in our DFT code, with a search for lower electronic states (3 atoms): 16 s on one H200.", "ωB97M-V single point of a molecule in our DFT code, with a search for lower electronic states (3 atoms): 18 s on one H200.", "r²SCAN+rVV10 single point of the bulk crystal in our DFT code, with a search for lower electronic states (6 atoms): 13 s on 16 vCPUs (Intel Xeon).", "rev-vdW-DF2 single point of the bulk crystal in our DFT code, with a search for lower electronic states (6 atoms): 5 s on 16 vCPUs (AMD EPYC).", "RPBE single point of the bulk crystal in our DFT code, with a search for lower electronic states (6 atoms): 11 s on 16 vCPUs (AMD EPYC).", "HSE06-D3(BJ) single point of the bulk crystal in our DFT code, with a search for lower electronic states (6 atoms): 12 s on one H100.", "ωB97M-V single point of the bulk crystal in our DFT code, with a search for lower electronic states (6 atoms): 13 s on one H100."]}